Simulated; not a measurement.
{"formula": "LaRh2Ga", "space_group": "R-3m", "property": "orbital make-up of the electronic states", "method": {"name": "r²SCAN, with Löwdin's projections of the states", "program": "our DFT code", "known_error": "In our tests on 61 crystals, our DFT code and VASP agreed within 0.05 eV on a centre and 1 point on a share nine times in ten, but another choice of orbitals often changes a share by 10 to 60% of itself, and typically moves a centre by 0.1 eV, or by 0.3 for an early metal's d and 0.7 for a metal's p."}, "notes": ["Our DFT code projects the states on free atoms' orbitals, made orthogonal by Löwdin's method, and our own script averages over energy, so counts and shares are approximate.", "A shell's centre is the mean energy of the middle 80% of its filled states, over all its element's atoms, and its marks are the means around their 10% and 90% points. Its count includes its share of the bonds, so a formally empty shell has one too.", "Energies are from the Fermi level, and states are counted down to −12 eV, or −17 for La 5d, Ga 4s and Ga 4p. A shell may have gaps between its marks, so its centre is a mean and needn't be a level. Weight in a distant band can pull a mark far out, and the centre too.", "Densities of states are of both spins, and are converged to about 5%, except beside narrow peaks and in dips. Those at the Fermi level are averaged over about 0.1 eV, so beside a steep edge they take in its tail.", "The rest of the states lies in shells that aren't named, such as most elements' outer s, or in no orbital, as between the atoms. Most metals' empty p shells aren't projected on, so their neighbours' counts and shares take in part of that weight.", "The d shell of La is wide enough to take in part of the neighbours' states, so its weight in the filled states and at the Fermi level can be too high.", "The f shell of La is empty in the free atom, so its count is mixed in from other states, and its weight in the filled states and at the Fermi level depends much on the projection."], "structure": {"cell": {"a": 4.28, "c": 14.847}, "sites": [["La", "3a", 0, 0, 0], ["Rh", "6c", 0, 0, 0.2088], ["Ga", "3b", 0, 0, 0.5]], "relaxed_in": "r²SCAN", "starting_structure": "a calculated one from the Alexandria database"}, "values": {"filled_shells": {"La 5d": {"electrons_per_atom": 2.0, "centre_eV": -2.28, "lower_mark_eV": -5.5, "upper_mark_eV": -0.5}, "La 4f": {"electrons_per_atom": 0.2, "centre_eV": -1.58, "lower_mark_eV": -3.5, "upper_mark_eV": -0.5}, "Rh 4d": {"electrons_per_atom": 8.4, "centre_eV": -2.08, "lower_mark_eV": -3.8, "upper_mark_eV": -0.7}, "Ga 4s": {"electrons_per_atom": 1.2, "centre_eV": -6.93, "lower_mark_eV": -7.7, "upper_mark_eV": -3.0}, "Ga 4p": {"electrons_per_atom": 2.0, "centre_eV": -2.96, "lower_mark_eV": -5.5, "upper_mark_eV": -0.6}}, "states_at_the_fermi_level_per_eV_per_atom": 0.43, "mean_states_per_eV_per_atom_in_ranges_from_the_fermi_level": {"−1.5 to 0 eV": 1.35, "−0.3 to 0 eV": 0.54, "0 to 0.3 eV": 0.39, "0 to 1.5 eV": 0.51}, "shares_at_the_fermi_level_percent": {"Rh 4d": 39, "La 5d": 25, "Ga 4p": 19, "La 4f": 2, "Ga 4s": 2, "the rest": 13}, "states_at_the_fermi_level_per_eV_per_atom_of_its_element": {"La 5d": 0.44, "La 4f": 0.039, "Rh 4d": 0.34, "Ga 4s": 0.038, "Ga 4p": 0.32}}, "ground_state": {"method": "r²SCAN", "program": "our DFT code", "energy_above_hull_meV_per_atom": 101, "magnetic_order": "none"}, "notes_on_the_results": {"notes": ["Within 1.5 eV of the Fermi level the density of states, per eV and atom and averaged over about 0.1 eV, is highest (2.15) at −0.75 eV. It stays above half of that from −1.78 to −0.53 eV, which reaches beyond those 1.5 eV. Within 1.5 eV of the Fermi level it is lowest (0.37) at +0.20 eV."]}, "run_times": {"this_property": ["Our DFT code, r²SCAN single point with density of states (4 atoms, 10×10×10 k-mesh, 18×18×18 k-mesh for the density of states): 53 s on 4 vCPUs (Intel Xeon)."]}}